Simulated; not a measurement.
{"series": "A free film of Hf0.5Zr0.5O2 with faces that come from the fluorite cube's {110}, 8 layers of cations thick, at its crystal's own lattice, with 1 × (HCl taken up) on each face of the cell", "what_changes": "the phase and its face", "about": "These values are gathered from the members' own records, and the series may have further members that aren't given here. A pair of members is compared in the methods that have both. The methods disagree on it if two put it in opposite orders, each by more than any stated margin, and it's otherwise too close to tell if one is within that margin. Signs are counted likewise. A percentage is null where the mean size is within the margin. Agreement between methods doesn't show that they're right.", "quantities": [{"quantity": "the mean surface energy of its two faces, against free HCl at 0 K, in J/m²", "methods_and_checks": ["Single points, in VASP unless another code is named, on r²SCAN+rVV10 structures that the learned potential PET-MAD searched, at 0 K with static nuclei. One-shot HSE06 is HSE06's energy and levels on r²SCAN+rVV10's orbitals, without self-consistency. It hasn't been checked against measurements. A search with twice the effort, from another seed, found a lower form, by over 0.02 J/m², in 3 of 34 films with an ending or moved ions that keep their phase. The largest gain was 0.09 J/m², or 8% of their mean surface energy. The records give the forms so found, but a film with no such start may have missed as much."], "members": [{"member": "monoclinic (P2₁/c), (-101)", "note": "The bare film that its change counts from lies on another cut of the crystal, so that change includes rearranging the film from one cut to the other.", "r²SCAN+rVV10": 0.67, "r²SCAN": 0.483, "PBEsol": 0.462, "LDA": 0.585, "one-shot HSE06": 0.379}, {"member": "monoclinic (P2₁/c), (011)", "r²SCAN+rVV10": 0.667, "r²SCAN": 0.503, "PBEsol": 0.48, "LDA": 0.563, "one-shot HSE06": 0.415}, {"member": "monoclinic (P2₁/c), (110)", "r²SCAN+rVV10": 0.753, "r²SCAN": 0.589, "PBEsol": 0.538, "LDA": 0.616, "one-shot HSE06": 0.5}, {"member": "polar orthorhombic (Pca2₁), (011)", "note": "A film that we count as having left this phase is 0.11 J/m² lower in r²SCAN+rVV10. Its faces have over 11 μC/cm² of uncancelled charge. Any faces with which it leaves its phase are passed over, so its faces needn't be those that it has at other thicknesses. The bare film that its change counts from is only metastable, 0.35 J/m² over one that has left the phase, in r²SCAN+rVV10."}, {"member": "polar orthorhombic (Pca2₁), (101)", "note": "A film that we count as having left this phase is 0.13 J/m² lower in r²SCAN+rVV10. Its faces have over 11 μC/cm² of uncancelled charge. Any faces with which it leaves its phase are passed over, so its faces needn't be those that it has at other thicknesses. The bare film that its change counts from is only metastable, 0.21 J/m² over one that has left the phase, in r²SCAN+rVV10."}, {"member": "polar orthorhombic (Pca2₁), (110)", "r²SCAN+rVV10": 0.751, "r²SCAN": 0.575, "PBEsol": 0.533, "LDA": 0.614, "one-shot HSE06": 0.482}, {"member": "tetragonal (P4₂/nmc), (100)", "note": "The bare film that its change counts from is only metastable, 0.30 J/m² over one that has left the phase, in r²SCAN+rVV10.", "r²SCAN+rVV10": 0.695, "r²SCAN": 0.514, "PBEsol": 0.475, "LDA": 0.57, "one-shot HSE06": 0.429}, {"member": "tetragonal (P4₂/nmc), (112)", "note": "A film that we count as having left this phase is 0.24 J/m² lower in r²SCAN+rVV10. Any faces with which it leaves its phase are passed over, so its faces needn't be those that it has at other thicknesses.", "r²SCAN+rVV10": 0.793, "r²SCAN": 0.59, "PBEsol": 0.553, "LDA": 0.702, "one-shot HSE06": 0.477}], "agreement": {"margin": 0.02, "all methods": {"on_each_member's_sign": {"agree": 6, "disagree": 0}, "on_each_pair's_order": {"agree": 9, "disagree": 2, "too_close_to_tell": 4}}, "r²SCAN against r²SCAN+rVV10": {"on_each_member's_sign": {"agree": 6, "disagree": 0}, "on_each_pair's_order": {"agree": 10, "disagree": 0, "too_close_to_tell": 5}, "mean_difference": -0.179, "mean_absolute_difference_as_percent_of_the_mean_size": 24.8, "mean_absolute_difference_in_changes_between_members_as_percent_of_their_mean_size": 28.8}, "PBEsol against r²SCAN+rVV10": {"on_each_member's_sign": {"agree": 6, "disagree": 0}, "on_each_pair's_order": {"agree": 9, "disagree": 0, "too_close_to_tell": 6}, "mean_difference": -0.215, "mean_absolute_difference_as_percent_of_the_mean_size": 29.8, "mean_absolute_difference_in_changes_between_members_as_percent_of_their_mean_size": 32.5}, "LDA against r²SCAN+rVV10": {"on_each_member's_sign": {"agree": 6, "disagree": 0}, "on_each_pair's_order": {"agree": 11, "disagree": 0, "too_close_to_tell": 4}, "mean_difference": -0.113, "mean_absolute_difference_as_percent_of_the_mean_size": 15.7, "mean_absolute_difference_in_changes_between_members_as_percent_of_their_mean_size": 44.8}, "one-shot HSE06 against r²SCAN+rVV10": {"on_each_member's_sign": {"agree": 6, "disagree": 0}, "on_each_pair's_order": {"agree": 10, "disagree": 1, "too_close_to_tell": 4}, "mean_difference": -0.275, "mean_absolute_difference_as_percent_of_the_mean_size": 38.0, "mean_absolute_difference_in_changes_between_members_as_percent_of_their_mean_size": 46.7}}}, {"quantity": "the film's energy over the compound's usual crystal, against free HCl at 0 K, in meV per cation", "methods_and_checks": ["Single points, in VASP unless another code is named, on r²SCAN+rVV10 structures that the learned potential PET-MAD searched, at 0 K with static nuclei. One-shot HSE06 is HSE06's energy and levels on r²SCAN+rVV10's orbitals, without self-consistency. It hasn't been checked against measurements. A search with twice the effort, from another seed, found a lower form, by over 0.02 J/m², in 3 of 34 films with an ending or moved ions that keep their phase. The largest gain was 0.09 J/m², or 8% of their mean surface energy. The records give the forms so found, but a film with no such start may have missed as much."], "members": [{"member": "monoclinic (P2₁/c), (-101)", "note": "The bare film that its change counts from lies on another cut of the crystal, so that change includes rearranging the film from one cut to the other.", "r²SCAN+rVV10": 183.2, "r²SCAN": 132.0, "PBEsol": 126.2, "LDA": 159.8, "one-shot HSE06": 103.6}, {"member": "monoclinic (P2₁/c), (011)", "r²SCAN+rVV10": 195.5, "r²SCAN": 147.6, "PBEsol": 140.9, "LDA": 165.2, "one-shot HSE06": 121.8}, {"member": "monoclinic (P2₁/c), (110)", "r²SCAN+rVV10": 224.8, "r²SCAN": 175.8, "PBEsol": 160.4, "LDA": 183.9, "one-shot HSE06": 149.1}, {"member": "polar orthorhombic (Pca2₁), (011)", "note": "A film that we count as having left this phase is 0.11 J/m² lower in r²SCAN+rVV10. Its faces have over 11 μC/cm² of uncancelled charge. Any faces with which it leaves its phase are passed over, so its faces needn't be those that it has at other thicknesses. The bare film that its change counts from is only metastable, 0.35 J/m² over one that has left the phase, in r²SCAN+rVV10.", "r²SCAN+rVV10": 322.9, "r²SCAN": 283.8, "PBEsol": 267.6, "LDA": 284.7, "one-shot HSE06": 265.8}, {"member": "polar orthorhombic (Pca2₁), (101)", "note": "A film that we count as having left this phase is 0.13 J/m² lower in r²SCAN+rVV10. Its faces have over 11 μC/cm² of uncancelled charge. Any faces with which it leaves its phase are passed over, so its faces needn't be those that it has at other thicknesses. The bare film that its change counts from is only metastable, 0.21 J/m² over one that has left the phase, in r²SCAN+rVV10.", "r²SCAN+rVV10": 317.7, "r²SCAN": 278.5, "PBEsol": 265.0, "LDA": 283.1, "one-shot HSE06": 256.8}, {"member": "polar orthorhombic (Pca2₁), (110)", "r²SCAN+rVV10": 255.1, "r²SCAN": 220.6, "PBEsol": 208.8, "LDA": 220.1, "one-shot HSE06": 205.1}, {"member": "tetragonal (P4₂/nmc), (100)", "note": "The bare film that its change counts from is only metastable, 0.30 J/m² over one that has left the phase, in r²SCAN+rVV10.", "r²SCAN+rVV10": 295.7, "r²SCAN": 262.5, "PBEsol": 244.3, "LDA": 249.4, "one-shot HSE06": 249.8}, {"member": "tetragonal (P4₂/nmc), (112)", "note": "A film that we count as having left this phase is 0.24 J/m² lower in r²SCAN+rVV10. Any faces with which it leaves its phase are passed over, so its faces needn't be those that it has at other thicknesses.", "r²SCAN+rVV10": 321.8, "r²SCAN": 283.0, "PBEsol": 265.0, "LDA": 285.4, "one-shot HSE06": 262.4}], "agreement": {"margin": 3.0, "all methods": {"on_each_member's_sign": {"agree": 8, "disagree": 0}, "on_each_pair's_order": {"agree": 25, "disagree": 0, "too_close_to_tell": 3}}, "r²SCAN against r²SCAN+rVV10": {"on_each_member's_sign": {"agree": 8, "disagree": 0}, "on_each_pair's_order": {"agree": 27, "disagree": 0, "too_close_to_tell": 1}, "mean_difference": -41.6, "mean_absolute_difference_as_percent_of_the_mean_size": 15.7, "mean_absolute_difference_in_changes_between_members_as_percent_of_their_mean_size": 11.7}, "PBEsol against r²SCAN+rVV10": {"on_each_member's_sign": {"agree": 8, "disagree": 0}, "on_each_pair's_order": {"agree": 25, "disagree": 0, "too_close_to_tell": 3}, "mean_difference": -54.8, "mean_absolute_difference_as_percent_of_the_mean_size": 20.7, "mean_absolute_difference_in_changes_between_members_as_percent_of_their_mean_size": 8.7}, "LDA against r²SCAN+rVV10": {"on_each_member's_sign": {"agree": 8, "disagree": 0}, "on_each_pair's_order": {"agree": 25, "disagree": 0, "too_close_to_tell": 3}, "mean_difference": -35.6, "mean_absolute_difference_as_percent_of_the_mean_size": 13.5, "mean_absolute_difference_in_changes_between_members_as_percent_of_their_mean_size": 11.7}, "one-shot HSE06 against r²SCAN+rVV10": {"on_each_member's_sign": {"agree": 8, "disagree": 0}, "on_each_pair's_order": {"agree": 27, "disagree": 0, "too_close_to_tell": 1}, "mean_difference": -62.8, "mean_absolute_difference_as_percent_of_the_mean_size": 23.7, "mean_absolute_difference_in_changes_between_members_as_percent_of_their_mean_size": 21.6}}}, {"quantity": "the film's gap, in eV", "methods_and_checks": ["Single points, in VASP unless another code is named, on r²SCAN+rVV10 structures that the learned potential PET-MAD searched, at 0 K with static nuclei. One-shot HSE06 is HSE06's energy and levels on r²SCAN+rVV10's orbitals, without self-consistency. The crystals' ionisation energies in HSE06, one-shot or self-consistent, against 9 from photoemission on oxides and GaN: 7% off on average (our mark is 10%), and 3 are too large in size; the changes between them are 71% off (mark 50%), and 24 of 27 go the right way. This missed our marks. A search with twice the effort, from another seed, found a lower form, by over 0.02 J/m², in 3 of 34 films with an ending or moved ions that keep their phase. The largest gain was 0.09 J/m², or 8% of their mean surface energy. The records give the forms so found, but a film with no such start may have missed as much. With hydrogen on the faces, the levels depend on which of several nearly tied arrangements is lowest. In 33 of our first 94 watered films with several forms, those within 0.1 eV of each other differed by over 0.5 eV in the vacuum's step, and by up to 1.9 eV, or 30% of an ionisation energy. One-shot gaps are wider than self-consistent ones by 10% in TiO2, 32% in CeO2, and within 5% of them in our other compounds that had both."], "members": [{"member": "monoclinic (P2₁/c), (-101)", "note": "The bare film that its change counts from lies on another cut of the crystal, so that change includes rearranging the film from one cut to the other.", "r²SCAN+rVV10": 4.23, "one-shot HSE06": 5.39}, {"member": "monoclinic (P2₁/c), (011)", "r²SCAN+rVV10": 4.38, "one-shot HSE06": 5.58}, {"member": "monoclinic (P2₁/c), (110)", "r²SCAN+rVV10": 4.25, "one-shot HSE06": 5.42}, {"member": "polar orthorhombic (Pca2₁), (011)", "note": "A film that we count as having left this phase is 0.11 J/m² lower in r²SCAN+rVV10. Its faces have over 11 μC/cm² of uncancelled charge. Any faces with which it leaves its phase are passed over, so its faces needn't be those that it has at other thicknesses. The bare film that its change counts from is only metastable, 0.35 J/m² over one that has left the phase, in r²SCAN+rVV10.", "r²SCAN+rVV10": 2.88, "one-shot HSE06": 4.04}, {"member": "polar orthorhombic (Pca2₁), (101)", "note": "A film that we count as having left this phase is 0.13 J/m² lower in r²SCAN+rVV10. Its faces have over 11 μC/cm² of uncancelled charge. Any faces with which it leaves its phase are passed over, so its faces needn't be those that it has at other thicknesses. The bare film that its change counts from is only metastable, 0.21 J/m² over one that has left the phase, in r²SCAN+rVV10.", "r²SCAN+rVV10": 3.24, "one-shot HSE06": 4.47}, {"member": "polar orthorhombic (Pca2₁), (110)", "r²SCAN+rVV10": 4.46, "one-shot HSE06": 5.69}, {"member": "tetragonal (P4₂/nmc), (100)", "note": "The bare film that its change counts from is only metastable, 0.30 J/m² over one that has left the phase, in r²SCAN+rVV10.", "r²SCAN+rVV10": 4.55, "one-shot HSE06": 5.75}, {"member": "tetragonal (P4₂/nmc), (112)", "note": "A film that we count as having left this phase is 0.24 J/m² lower in r²SCAN+rVV10. Any faces with which it leaves its phase are passed over, so its faces needn't be those that it has at other thicknesses.", "r²SCAN+rVV10": 4.42, "one-shot HSE06": 5.67}], "agreement": {"margin": 0.05, "one-shot HSE06 against r²SCAN+rVV10": {"on_each_member's_sign": {"agree": 8, "disagree": 0}, "on_each_pair's_order": {"agree": 25, "disagree": 0, "too_close_to_tell": 3}, "mean_difference": 1.2, "mean_absolute_difference_as_percent_of_the_mean_size": 29.6, "mean_absolute_difference_in_changes_between_members_as_percent_of_their_mean_size": 6.3}}}, {"quantity": "the crystal's ionisation energy through the film's faces, as their mean, in eV", "methods_and_checks": ["Single points, in VASP unless another code is named, on r²SCAN+rVV10 structures that the learned potential PET-MAD searched, at 0 K with static nuclei. One-shot HSE06 is HSE06's energy and levels on r²SCAN+rVV10's orbitals, without self-consistency. The crystals' ionisation energies in HSE06, one-shot or self-consistent, against 9 from photoemission on oxides and GaN: 7% off on average (our mark is 10%), and 3 are too large in size; the changes between them are 71% off (mark 50%), and 24 of 27 go the right way. This missed our marks. A search with twice the effort, from another seed, found a lower form, by over 0.02 J/m², in 3 of 34 films with an ending or moved ions that keep their phase. The largest gain was 0.09 J/m², or 8% of their mean surface energy. The records give the forms so found, but a film with no such start may have missed as much. With hydrogen on the faces, the levels depend on which of several nearly tied arrangements is lowest. In 33 of our first 94 watered films with several forms, those within 0.1 eV of each other differed by over 0.5 eV in the vacuum's step, and by up to 1.9 eV, or 30% of an ionisation energy. One-shot gaps are wider than self-consistent ones by 10% in TiO2, 32% in CeO2, and within 5% of them in our other compounds that had both."], "members": [{"member": "monoclinic (P2₁/c), (-101)", "note": "The bare film that its change counts from lies on another cut of the crystal, so that change includes rearranging the film from one cut to the other.", "r²SCAN+rVV10": 8.16, "one-shot HSE06": 8.9}, {"member": "monoclinic (P2₁/c), (011)", "r²SCAN+rVV10": 7.99, "one-shot HSE06": 8.72}, {"member": "monoclinic (P2₁/c), (110)", "r²SCAN+rVV10": 8.15, "one-shot HSE06": 8.88}, {"member": "polar orthorhombic (Pca2₁), (011)", "note": "A film that we count as having left this phase is 0.11 J/m² lower in r²SCAN+rVV10. Its faces have over 11 μC/cm² of uncancelled charge. Any faces with which it leaves its phase are passed over, so its faces needn't be those that it has at other thicknesses. The bare film that its change counts from is only metastable, 0.35 J/m² over one that has left the phase, in r²SCAN+rVV10."}, {"member": "polar orthorhombic (Pca2₁), (101)", "note": "A film that we count as having left this phase is 0.13 J/m² lower in r²SCAN+rVV10. Its faces have over 11 μC/cm² of uncancelled charge. Any faces with which it leaves its phase are passed over, so its faces needn't be those that it has at other thicknesses. The bare film that its change counts from is only metastable, 0.21 J/m² over one that has left the phase, in r²SCAN+rVV10."}, {"member": "polar orthorhombic (Pca2₁), (110)", "r²SCAN+rVV10": 8.12, "one-shot HSE06": 8.87}, {"member": "tetragonal (P4₂/nmc), (100)", "note": "The bare film that its change counts from is only metastable, 0.30 J/m² over one that has left the phase, in r²SCAN+rVV10.", "r²SCAN+rVV10": 8.16, "one-shot HSE06": 8.86}, {"member": "tetragonal (P4₂/nmc), (112)", "note": "A film that we count as having left this phase is 0.24 J/m² lower in r²SCAN+rVV10. Any faces with which it leaves its phase are passed over, so its faces needn't be those that it has at other thicknesses.", "r²SCAN+rVV10": 8.89, "one-shot HSE06": 9.59}], "agreement": {"margin": 0.05, "one-shot HSE06 against r²SCAN+rVV10": {"on_each_member's_sign": {"agree": 6, "disagree": 0}, "on_each_pair's_order": {"agree": 9, "disagree": 0, "too_close_to_tell": 6}, "mean_difference": 0.725, "mean_absolute_difference_as_percent_of_the_mean_size": 8.8, "mean_absolute_difference_in_changes_between_members_as_percent_of_their_mean_size": 8.0}}}, {"quantity": "the energy of the change from the bare film, against free HCl at 0 K, in eV for each (HCl taken up)", "methods_and_checks": ["Single points, in VASP unless another code is named, on r²SCAN+rVV10 structures that the learned potential PET-MAD searched, at 0 K with static nuclei. One-shot HSE06 is HSE06's energy and levels on r²SCAN+rVV10's orbitals, without self-consistency. It hasn't been checked against measurements. A search with twice the effort, from another seed, found a lower form, by over 0.02 J/m², in 3 of 34 films with an ending or moved ions that keep their phase. The largest gain was 0.09 J/m², or 8% of their mean surface energy. The records give the forms so found, but a film with no such start may have missed as much."], "members": [{"member": "monoclinic (P2₁/c), (-101)", "note": "The bare film that its change counts from lies on another cut of the crystal, so that change includes rearranging the film from one cut to the other.", "r²SCAN+rVV10": -2.309, "r²SCAN": -2.285, "PBEsol": -2.058, "LDA": -2.172, "one-shot HSE06": -2.263}, {"member": "monoclinic (P2₁/c), (011)", "r²SCAN+rVV10": -2.866, "r²SCAN": -2.729, "PBEsol": -2.531, "LDA": -2.801, "one-shot HSE06": -2.655}, {"member": "monoclinic (P2₁/c), (110)", "r²SCAN+rVV10": -2.506, "r²SCAN": -2.353, "PBEsol": -2.176, "LDA": -2.439, "one-shot HSE06": -2.249}, {"member": "polar orthorhombic (Pca2₁), (011)", "note": "A film that we count as having left this phase is 0.11 J/m² lower in r²SCAN+rVV10. Its faces have over 11 μC/cm² of uncancelled charge. Any faces with which it leaves its phase are passed over, so its faces needn't be those that it has at other thicknesses. The bare film that its change counts from is only metastable, 0.35 J/m² over one that has left the phase, in r²SCAN+rVV10.", "r²SCAN+rVV10": -2.486, "r²SCAN": -2.324, "PBEsol": -2.166, "LDA": -2.462, "one-shot HSE06": -2.229}, {"member": "polar orthorhombic (Pca2₁), (101)", "note": "A film that we count as having left this phase is 0.13 J/m² lower in r²SCAN+rVV10. Its faces have over 11 μC/cm² of uncancelled charge. Any faces with which it leaves its phase are passed over, so its faces needn't be those that it has at other thicknesses. The bare film that its change counts from is only metastable, 0.21 J/m² over one that has left the phase, in r²SCAN+rVV10.", "r²SCAN+rVV10": -2.837, "r²SCAN": -2.69, "PBEsol": -2.53, "LDA": -2.804, "one-shot HSE06": -2.616}, {"member": "polar orthorhombic (Pca2₁), (110)", "r²SCAN+rVV10": -2.783, "r²SCAN": -2.636, "PBEsol": -2.432, "LDA": -2.689, "one-shot HSE06": -2.552}, {"member": "tetragonal (P4₂/nmc), (100)", "note": "The bare film that its change counts from is only metastable, 0.30 J/m² over one that has left the phase, in r²SCAN+rVV10.", "r²SCAN+rVV10": -2.792, "r²SCAN": -2.62, "PBEsol": -2.487, "LDA": -2.922, "one-shot HSE06": -2.58}], "agreement": {"margin": 0.03, "all methods": {"on_each_member's_sign": {"agree": 7, "disagree": 0}, "on_each_pair's_order": {"agree": 14, "disagree": 3, "too_close_to_tell": 4}}, "r²SCAN against r²SCAN+rVV10": {"on_each_member's_sign": {"agree": 7, "disagree": 0}, "on_each_pair's_order": {"agree": 18, "disagree": 0, "too_close_to_tell": 3}, "mean_difference": 0.135, "mean_absolute_difference_as_percent_of_the_mean_size": 5.1, "mean_absolute_difference_in_changes_between_members_as_percent_of_their_mean_size": 18.8}, "PBEsol against r²SCAN+rVV10": {"on_each_member's_sign": {"agree": 7, "disagree": 0}, "on_each_pair's_order": {"agree": 18, "disagree": 0, "too_close_to_tell": 3}, "mean_difference": 0.314, "mean_absolute_difference_as_percent_of_the_mean_size": 11.8, "mean_absolute_difference_in_changes_between_members_as_percent_of_their_mean_size": 14.4}, "LDA against r²SCAN+rVV10": {"on_each_member's_sign": {"agree": 7, "disagree": 0}, "on_each_pair's_order": {"agree": 16, "disagree": 2, "too_close_to_tell": 3}, "mean_difference": 0.0414, "mean_absolute_difference_as_percent_of_the_mean_size": 3.0, "mean_absolute_difference_in_changes_between_members_as_percent_of_their_mean_size": 36.7}, "one-shot HSE06 against r²SCAN+rVV10": {"on_each_member's_sign": {"agree": 7, "disagree": 0}, "on_each_pair's_order": {"agree": 16, "disagree": 1, "too_close_to_tell": 4}, "mean_difference": 0.205, "mean_absolute_difference_as_percent_of_the_mean_size": 7.7, "mean_absolute_difference_in_changes_between_members_as_percent_of_their_mean_size": 28.0}}}, {"quantity": "the mean surface stress, in N/m", "methods_and_checks": ["Single points, in VASP unless another code is named, on r²SCAN+rVV10 structures that the learned potential PET-MAD searched, at 0 K with static nuclei. One-shot HSE06 is HSE06's energy and levels on r²SCAN+rVV10's orbitals, without self-consistency. It hasn't been checked against measurements. A search with twice the effort, from another seed, found a lower form, by over 0.02 J/m², in 3 of 34 films with an ending or moved ions that keep their phase. The largest gain was 0.09 J/m², or 8% of their mean surface energy. The records give the forms so found, but a film with no such start may have missed as much."], "members": [{"member": "monoclinic (P2₁/c), (-101)", "note": "The bare film that its change counts from lies on another cut of the crystal, so that change includes rearranging the film from one cut to the other.", "r²SCAN+rVV10": 1.62}, {"member": "monoclinic (P2₁/c), (011)", "r²SCAN+rVV10": 0.01}, {"member": "monoclinic (P2₁/c), (110)", "r²SCAN+rVV10": -0.26}, {"member": "polar orthorhombic (Pca2₁), (011)", "note": "A film that we count as having left this phase is 0.11 J/m² lower in r²SCAN+rVV10. Its faces have over 11 μC/cm² of uncancelled charge. Any faces with which it leaves its phase are passed over, so its faces needn't be those that it has at other thicknesses. The bare film that its change counts from is only metastable, 0.35 J/m² over one that has left the phase, in r²SCAN+rVV10."}, {"member": "polar orthorhombic (Pca2₁), (101)", "note": "A film that we count as having left this phase is 0.13 J/m² lower in r²SCAN+rVV10. Its faces have over 11 μC/cm² of uncancelled charge. Any faces with which it leaves its phase are passed over, so its faces needn't be those that it has at other thicknesses. The bare film that its change counts from is only metastable, 0.21 J/m² over one that has left the phase, in r²SCAN+rVV10."}, {"member": "polar orthorhombic (Pca2₁), (110)", "r²SCAN+rVV10": -0.44}, {"member": "tetragonal (P4₂/nmc), (100)", "note": "The bare film that its change counts from is only metastable, 0.30 J/m² over one that has left the phase, in r²SCAN+rVV10.", "r²SCAN+rVV10": 0.31}, {"member": "tetragonal (P4₂/nmc), (112)", "note": "A film that we count as having left this phase is 0.24 J/m² lower in r²SCAN+rVV10. Any faces with which it leaves its phase are passed over, so its faces needn't be those that it has at other thicknesses.", "r²SCAN+rVV10": 0.3}]}, {"quantity": "the vacuum's level beside the polarisation's negative face, over that beside its positive one, in eV", "methods_and_checks": ["Single points, in VASP unless another code is named, on r²SCAN+rVV10 structures that the learned potential PET-MAD searched, at 0 K with static nuclei. One-shot HSE06 is HSE06's energy and levels on r²SCAN+rVV10's orbitals, without self-consistency. It hasn't been checked against measurements. A search with twice the effort, from another seed, found a lower form, by over 0.02 J/m², in 3 of 34 films with an ending or moved ions that keep their phase. The largest gain was 0.09 J/m², or 8% of their mean surface energy. The records give the forms so found, but a film with no such start may have missed as much. With hydrogen on the faces, the levels depend on which of several nearly tied arrangements is lowest. In 33 of our first 94 watered films with several forms, those within 0.1 eV of each other differed by over 0.5 eV in the vacuum's step, and by up to 1.9 eV, or 30% of an ionisation energy."], "members": [{"member": "polar orthorhombic (Pca2₁), (011)", "note": "A film that we count as having left this phase is 0.11 J/m² lower in r²SCAN+rVV10. Its faces have over 11 μC/cm² of uncancelled charge. Any faces with which it leaves its phase are passed over, so its faces needn't be those that it has at other thicknesses. The bare film that its change counts from is only metastable, 0.35 J/m² over one that has left the phase, in r²SCAN+rVV10.", "r²SCAN+rVV10": 1.99, "r²SCAN": 1.99, "PBEsol": 1.81, "LDA": 1.82}, {"member": "polar orthorhombic (Pca2₁), (101)", "note": "A film that we count as having left this phase is 0.13 J/m² lower in r²SCAN+rVV10. Its faces have over 11 μC/cm² of uncancelled charge. Any faces with which it leaves its phase are passed over, so its faces needn't be those that it has at other thicknesses. The bare film that its change counts from is only metastable, 0.21 J/m² over one that has left the phase, in r²SCAN+rVV10.", "r²SCAN+rVV10": 1.93, "r²SCAN": 1.94, "PBEsol": 1.75, "LDA": 1.74}], "agreement": {"margin": 0.05, "all methods": {"on_each_member's_sign": {"agree": 2, "disagree": 0}, "on_each_pair's_order": {"agree": 0, "disagree": 0, "too_close_to_tell": 1}}, "r²SCAN against r²SCAN+rVV10": {"on_each_member's_sign": {"agree": 2, "disagree": 0}, "on_each_pair's_order": {"agree": 0, "disagree": 0, "too_close_to_tell": 1}, "mean_difference": 0.005, "mean_absolute_difference_as_percent_of_the_mean_size": 0.3, "mean_absolute_difference_in_changes_between_members_as_percent_of_their_mean_size": 16.7}, "PBEsol against r²SCAN+rVV10": {"on_each_member's_sign": {"agree": 2, "disagree": 0}, "on_each_pair's_order": {"agree": 1, "disagree": 0}, "mean_difference": -0.18, "mean_absolute_difference_as_percent_of_the_mean_size": 9.2, "mean_absolute_difference_in_changes_between_members_as_percent_of_their_mean_size": 0.0}, "LDA against r²SCAN+rVV10": {"on_each_member's_sign": {"agree": 2, "disagree": 0}, "on_each_pair's_order": {"agree": 1, "disagree": 0}, "mean_difference": -0.18, "mean_absolute_difference_as_percent_of_the_mean_size": 9.2, "mean_absolute_difference_in_changes_between_members_as_percent_of_their_mean_size": 33.3}}}, {"quantity": "the polar shift in the film's middle, as a percentage of the crystal's", "methods_and_checks": ["Single points, in VASP unless another code is named, on r²SCAN+rVV10 structures that the learned potential PET-MAD searched, at 0 K with static nuclei. One-shot HSE06 is HSE06's energy and levels on r²SCAN+rVV10's orbitals, without self-consistency. It hasn't been checked against measurements. A search with twice the effort, from another seed, found a lower form, by over 0.02 J/m², in 3 of 34 films with an ending or moved ions that keep their phase. The largest gain was 0.09 J/m², or 8% of their mean surface energy. The records give the forms so found, but a film with no such start may have missed as much. With hydrogen on the faces, the levels depend on which of several nearly tied arrangements is lowest. In 33 of our first 94 watered films with several forms, those within 0.1 eV of each other differed by over 0.5 eV in the vacuum's step, and by up to 1.9 eV, or 30% of an ionisation energy."], "members": [{"member": "polar orthorhombic (Pca2₁), (011)", "note": "A film that we count as having left this phase is 0.11 J/m² lower in r²SCAN+rVV10. Its faces have over 11 μC/cm² of uncancelled charge. Any faces with which it leaves its phase are passed over, so its faces needn't be those that it has at other thicknesses. The bare film that its change counts from is only metastable, 0.35 J/m² over one that has left the phase, in r²SCAN+rVV10.", "r²SCAN+rVV10": 61.0}, {"member": "polar orthorhombic (Pca2₁), (101)", "note": "A film that we count as having left this phase is 0.13 J/m² lower in r²SCAN+rVV10. Its faces have over 11 μC/cm² of uncancelled charge. Any faces with which it leaves its phase are passed over, so its faces needn't be those that it has at other thicknesses. The bare film that its change counts from is only metastable, 0.21 J/m² over one that has left the phase, in r²SCAN+rVV10.", "r²SCAN+rVV10": 51.0}, {"member": "polar orthorhombic (Pca2₁), (110)", "r²SCAN+rVV10": 95.0}]}]}